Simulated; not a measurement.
{"formula": "Zn4BeS5", "space_group": "I-4m2", "property": "point defect", "of": {"defect": "Be vacancy"}, "method": {"name": "HSE06 supercell at one k-point, with the atoms held where r²SCAN left them after a search in PBEsol, and corrected for its size", "program": "VASP 6.6.1, with our DFT code for the band gap and the permittivities, and pydefect 0.10.1 for the correction", "known_error": "This sort of defect wasn't checked systematically, but donors' levels deeper than 0.1 eV were 0.3 eV from measured ones on average, and anion vacancies' 0.5 eV; it binds localised holes less deeply than our study in r²SCAN, by up to 2 eV in the widest gaps."}, "notes": ["Charges from +4 to −2 were calculated, in a supercell of 90 atoms whose images lie 11.2 Å apart. There, at one mean-value k-point, away from Γ, VASP relaxed 30 defect structures with PBEsol, and then, with r²SCAN, the best at each charge that the defect held. A relaxation stops, often at its first step in the second functional, once it is predicted to gain under 4 meV more in the first or 8 meV in the second, and that gain is counted. One that runs out of steps may have up to 50 meV left. The size correction (after Kumagai and Oba) uses a static permittivity of 8.2 to 8.5 by axis.", "At a charge of 0 or above, the vacancy's holes can bond the anions around it in many ways. So further starting structures brought those anions together, or moved one towards the empty site. The most promising new structures, if any, were also relaxed in r²SCAN, and count where it finds them clearly lower. A still lower one isn't ruled out.", "The remaining notes are on the crystal's structure and ground state.", "The gap in r²SCAN is typically 20 to 30% too narrow, by our tests."], "caution": "Some of these results are doubtful; see the notes after them.", "structure": {"cell": {"a": 3.726, "c": 26.625}, "sites": [["Zn", "4e", 0, 0, 0.1981], ["Zn", "4e", 0, 0, 0.4057], ["Be", "2a", 0, 0, 0], ["S", "2c", 0, 0.5, 0.25], ["S", "4f", 0, 0.5, 0.042], ["S", "4f", 0, 0.5, 0.6462]], "relaxed_in": "r²SCAN", "starting_structure": "a calculated one, made by putting other elements into a structure from the Materials Project or the Crystallography Open Database and relaxing it with the learned potential PET-OMat"}, "values": {"host_band_gap_eV": 3.75, "stable_charges": [2, 0, -1, -2], "transition_levels": [{"charges": "+2/0", "above_valence_band_eV": 0.56, "below_conduction_band_eV": 3.2}, {"charges": "0/-1", "above_valence_band_eV": 0.66, "below_conduction_band_eV": 3.1}, {"charges": "-1/-2", "above_valence_band_eV": 0.95, "below_conduction_band_eV": 2.81}]}, "ground_state": {"method": "r²SCAN", "program": "our DFT code", "energy_above_hull_meV_per_atom": 22, "magnetic_order": "none"}, "notes_on_the_results": {"notes": ["VASP then ran HSE06 on seven of the defect's structures and on the perfect cell, with the atoms held. Those are the states that were stable in r²SCAN or might become so, and the hybrid hasn't tested any other charge. The valence-band top is the perfect cell's highest level, moved by r²SCAN's step from its k-point to the true top, and the gap of 3.8 eV is HSE06's by our DFT code.", "As the Fermi level rises through the gap, the defect's charge goes from +2 to 0, then −1, then −2. (+2/0) lies 0.56 eV above the valence-band top and 3.20 eV below the conduction-band bottom. It takes more than one electron at once (negative U), and there the charge +1 lies 0.43 eV higher. (0/−1) lies 0.66 eV above the valence-band top and 3.10 eV below the conduction-band bottom. (−1/−2) lies 0.95 eV above the valence-band top and 2.81 eV below the conduction-band bottom.", "Counting from the valence-band top, the study from r²SCAN's energies, in the same gap, has (+2/−1) unsettled at 0.46 eV; (−1/−2) at 1.21 eV. That study's energy at a charge of −1 isn't plain r²SCAN's, whose self-interaction tends to spread a carrier. The trapped hole's energy is taken from its orbital, as calculated in the same structure without that carrier.", "At a charge of −2, its 4 nearest S (at first 2.17 Å away) move about 0.1 Å outwards. At a charge of −1, with one unpaired electron and 72% of the atoms' spin on four S, its 4 nearest S (at first 2.17 Å away) move about 0.15 Å outwards. At a charge of 0, its 4 nearest S (at first 2.17 Å away) move by up to 0.2 Å outwards and 0.4 Å inwards, and two S have formed a bond of 2.14 Å. At a charge of +2, one S atom nearby moves 2.6 Å, into the empty site, and then has 3 S at 2.13 to 2.45 Å.", "With self-interaction taken out, the study in r²SCAN traps a hole 1.21 eV from the valence-band top, at a charge of −1. Methods can differ by half an eV or more on such a carrier, even on one structure.", "At a charge of +2 it has in effect become S on Be's site beside a vacancy of S. No barrier to that change was calculated, so a plain vacancy may persist, with other levels. Only the nearest neighbours are listed, so longer bonds may be left out.", "HSE06 often makes so wide a gap too narrow, by a few tenths of an eV or, in the widest, by over 2 eV, so levels may lie further from one edge or both than is given, and one just inside the true gap may be missed."]}, "run_times": {"this_property": ["Our DFT code, r²SCAN single point (10 atoms, 49 k-points): 4 s on 4 vCPUs (Intel Xeon 6975P-C).", "Our DFT code, HSE06 single point with band energies (10 atoms, 25 k-points, bands at 3 k-points): 27 s on 16 vCPUs (AMD EPYC).", "Our DFT code, r²SCAN single point with band energies (10 atoms, 144 k-points, bands at 4 k-points): 11 s on 4 vCPUs (AMD EPYC).", "Our DFT code, r²SCAN DFPT Γ-point phonons, permittivity and Born charges with their ground state (10 atoms, 49 k-points, further k-points of its own for the field's response): 24 s on 16 vCPUs (AMD EPYC).", "pydefect, finite-size charge corrections, 42 runs: 2 to 11 s each on 4 vCPUs (AMD EPYC), summing to 2.2 min.", "Its runs, timed or not, include those on the perfect crystal, and the semilocal search for the defect's structures."]}}